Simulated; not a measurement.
{"formula": "YScAgIn", "space_group": "F-43m", "property": "relaxed structure and formation energy", "method": {"name": "r²SCAN", "program": "dft", "known_error": "On alloys and other crystals with few anions or none in our tests, it missed measured formation enthalpies by 0.05 eV per atom and volumes by 1.5% on average. Its competing phases and elements may have used any of our builds. Put on one zero, their energies agreed within 0.13 meV per atom in nine of ten, but about one magnetic run in fifty ended in another state."}, "notes": ["A learned potential took the relaxation's first steps, and DFT finished it. No distortion of lower symmetry was looked for, except any that an order of spins or orbitals brings, so the crystal may be unstable against one.", "The hull is built from a list of measured and predicted phases of these elements, in the same method. Most of those were relaxed by a learned potential and then loosely by DFT, which in a few left the potential's cell as it was.", "In our tests the cohesive energies of 22 transition metals missed by 0.4 eV per atom on average, and a compound carries its elements' errors in proportion.", "The states at the Fermi level are averaged over about 0.1 eV.", "Our list of phases has no other structure of this formula, so none was compared."], "values": {"formation_energy_eV_per_atom": -0.446, "energy_above_hull_meV_per_atom": 18, "cohesive_energy_eV_per_atom": 3.8, "band_gap_eV": 0.0, "states_at_fermi_level_per_eV_per_atom": 0.62, "unenhanced_sommerfeld_coefficient_mJ_per_K2_per_mol_of_atoms": 1.47, "density_g_per_cm3": 6.33, "volume_Å3_per_atom": 23.37, "magnetic_order": "none", "dimensions_of_bonding": 3, "is_polar": false, "nearest_neighbours_Å": {"Sc–In": 3.12, "Y–Ag": 3.12}, "neighbours": {"Y": "4 Ag at 3.12 Å, 4 In at 3.12 Å and 6 Sc at 3.60 Å", "Sc": "4 In at 3.12 Å, 4 Ag at 3.12 Å and 6 Y at 3.60 Å", "Ag": "4 Y at 3.12 Å, 4 Sc at 3.12 Å and 6 In at 3.60 Å", "In": "4 Sc at 3.12 Å, 4 Y at 3.12 Å and 6 Ag at 3.60 Å"}, "lowest_mixture_of_other_formulas": [{"formula": "Y2AgIn", "space_group": "Fm-3m", "share_of_atoms": 0.4, "formation_energy_eV_per_atom": -0.495, "structure_is_by_analogy": true}, {"formula": "ScAg2", "space_group": "I4/mmm", "share_of_atoms": 0.225, "formation_energy_eV_per_atom": -0.292, "structure_is_from": "the Materials Project"}, {"formula": "Y2Sc3In4", "space_group": "Pnma", "share_of_atoms": 0.225, "formation_energy_eV_per_atom": -0.575, "structure_is_by_analogy": true}, {"formula": "Sc2In", "space_group": "P6_3/mmc", "share_of_atoms": 0.15, "formation_energy_eV_per_atom": -0.477, "structure_is_from": "the Materials Project"}], "energy_above_that_mixture_meV_per_atom": 18}, "structure": {"cell": {"a": 7.205}, "sites": [["Y", "4a", 0, 0, 0], ["Sc", "4b", 0.5, 0.5, 0.5], ["Ag", "4c", 0.25, 0.25, 0.25], ["In", "4d", 0.75, 0.75, 0.75]], "relaxed_in": "r²SCAN", "before_relaxation": {"source": "a calculated one from the Alexandria database", "space_group": "F-43m", "cell": {"a": 7.233}, "sites": [["Y", "4a", 0, 0, 0], ["Sc", "4b", 0.5, 0.5, 0.5], ["Ag", "4c", 0.25, 0.25, 0.25], ["In", "4d", 0.75, 0.75, 0.75]]}}, "notes_on_the_results": {"notes": ["The formation energy is relative to hcp Y (ferromagnetic in r²SCAN, unlike the real metal; the moments lower that metal by about 40 meV per Y atom), hcp Sc (ferromagnetic in r²SCAN, unlike the real metal; the moments lower that metal by about 40 meV per Sc atom), fcc Ag and tetragonal In.", "No lower state came from starting with parallel or opposed spins."]}, "run_times": {"relaxation_and_ground_state": ["The learned potential PET-MAD, first guess at the structure, which DFT may not use (4 atoms): 14 s on 4 vCPUs (Intel Xeon).", "r²SCAN single point, 9 runs: from 5 s (4 atoms, 7×7×7 k-mesh, light settings) to 24 s (8 atoms, 256 k-points, spin-polarised, light settings) on 4 vCPUs (AMD EPYC), summing to 94 s.", "r²SCAN relaxation, 2 runs (4 atoms): 9 s (432 k-points, 4 steps) and 17 s (13×13×13 k-mesh, 3 steps) on 4 vCPUs (AMD EPYC).", "r²SCAN single point with band energies (4 atoms, 8×8×8 k-mesh, bands at 96 k-points): 10 s on 4 vCPUs (AMD EPYC).", "Together these used 9.6 vCPU-minutes."]}}